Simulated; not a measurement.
{"fragment": "RhO(Me-amd)", "formula": "RhC4H9N2O", "abbreviations": {"Me-amd": "N,N'-dimethylacetamidinate, C4H9N2"}, "face": "Rh(111)", "about": "Part of a network of reactions for the thermal atomic layer deposition of Rh on itself. The slab was cut from the crystal at rev-vdW-DF2's lattice (a = 3.811 Å), and is 6.6 Å thick, with its lowest 50% of atoms held. In rev-vdW-DF2's tests of this slab with Cl, CO and an adatom, a finer k-mesh than the energies' moved an energy of adsorption by up to 0.01 eV (0.6%), a wider cell (where the site was the same) by 0.04 eV (2.1%), and more held layers by 0.06 eV (3.0%), where the percentages are of those energies' mean size. The clean slab has no moment in rev-vdW-DF2, but r²SCAN+rVV10 has a magnetic state that is 3 meV an atom lower, which isn't used.", "method": "Plane-wave PAW DFT. rev-vdW-DF2 made the structures and vibrations, from starts that learned potentials proposed, and r²SCAN+rVV10, optB88-vdW and RPBE are single points on those structures. optB88-vdW is close kin to rev-vdW-DF2, so their agreement shows little, and RPBE has no dispersion, so it binds large fragments too weakly. A star marks what is adsorbed. Each fragment is alone in its cell on a clean face, where a film that grows is crowded and rough. Energies are electronic, with no zero-point energy unless they say so. The slab is Rh64, with its lowest 32 atoms held, in a cell of 1.01 nm² by 25 Å, with a dipole correction. Its k-mesh is 2×2 shifted for structures and 3×3 shifted for energies, which are extrapolated from a Gaussian smearing of 0.2 eV. Each energy had a search for lower electronic states. rev-vdW-DF2's also tested for a magnet, and the other methods have spin only where it found one. Free molecules and solids were relaxed in rev-vdW-DF2 too, in cells and meshes of their own, and each method has one cutoff for them and the slab. Atoms count as bonded within 1.22 times the sum of their covalent radii plus 0.1 Å, and hollows of different stacking aren't told apart. Wavenumbers are with the slab held still, so by the reduced mass the stretch of a bond to one of its atoms is too low, by up to about half where that atom is much the lighter.", "search": "The learned potential PET-MAD relaxed 112 starts, which were made by docking it at random sites. It then tried 96 changes to the lowest. Another learned potential relaxed 144 more starts. DFT relaxed 5 of the proposed structures.", "known_errors": ["Against 9 binding energies of H, O and small molecules on Ru, Rh and Ir, derived from measurements, the mean absolute error was 0.33 eV (29% of the mean size) in rev-vdW-DF2, 0.49 (43%) in r²SCAN+rVV10, 0.33 (29%) in optB88-vdW and 0.29 (25%) in RPBE. In rev-vdW-DF2, all of them were too strong. RPBE's error is mostly that of NH₃ and two alkanes, which it binds too weakly or not at all. In rev-vdW-DF2, 7 differences between them of over 0.2 eV (0.61 on average) were 25% off, and 100% had the right sign. So rev-vdW-DF2 missed our pass mark (0.2 eV and 25%, with differences under 50% off and 85% right in sign). Trends between faces are barely tested. No measured case had a halogen, a precursor or a large ligand, or was on Mo or a compound.", "In all 26 whole reactions that were checked against tabulated enthalpies (of metal halides, carbonyls and RuO₄), all four methods put the way from the gaseous precursor to the film too far uphill, by a mean 1.6 to 1.9 eV a molecule (47% to 57% of the mean size). Their spread doesn't show this error, and how it's shared among the steps is unknown.", "A random 75 early fragments were searched again, about three times as hard and from another seed. In rev-vdW-DF2 that found a state over 0.1 eV lower (3% of a mean formation energy) in 6 of them, by at most 0.8 eV. The larger ones among them had had about 50 to 65 starts on PET-MAD, where later ones have 112."], "formation_energy_eV": {"reaction": "Rh(solid) + 4 CH4(g) + 2 NH3(g) + H2O(g) → RhO(Me-amd)* + 7.5 H2(g)", "rev-vdW-DF2": 4.5, "r²SCAN+rVV10": 4.85, "optB88-vdW": 4.3, "RPBE": 7.34, "range": "3.04 eV, 58% of their mean size (0.55 eV without RPBE)", "signs": "agree"}, "in_rev-vdW-DF2": {"bonded": "Rh to 3 Rh; C to 1 Rh; N to 2 Rh; O to 2 Rh", "bonds_to_the_slab_Å": {"Rh1–Rh(s)": [2.45, 2.69, 2.79], "C7–Rh(s)": [2.26], "N12–Rh(s)": [2.05, 2.08], "O17–Rh(s)": [2.0, 2.05]}, "own_bonds_Å": {"Rh1–N6": 1.97, "C2–N6": 1.46, "N6–C7": 1.37, "C7–C8": 1.52, "C7–N12": 1.45, "N12–C13": 1.48, "Rh1–O17": 1.97}, "bader_charge_e": -0.75, "bader_charges_e": {"Rh1": 0.45, "C2": 0.31, "N6": -0.99, "C7": 0.68, "C8": 0.01, "N12": -0.9, "C13": 0.3, "O17": -0.82}, "work_function_eV": {"clean": 5.43, "with_it": 4.15}, "d_band_centre_of_the_bonded_atoms_when_clean_eV": -1.77, "largest_move_of_a_slab_atom_Å": 0.2, "wavenumbers_cm-1": "70 92 105 120 156 170 183 194 199 234 260 264 275 290 307 337 374 422 447 512 564 616 768 904 982 992 1033 1049 1067 1082 1120 1180 1294 1335 1368 1374 1393 1406 1411 1416 1427 1433 2877 2889 2892 2955 2956 2960 2981 3004 3024", "poses_and_their_eV_above_it_on_the_structures_mesh": [["Rh to 3 Rh; C to 1 Rh; N to 2 Rh; O to 2 Rh", 0.0], ["Rh to 3 Rh; N to 1 Rh (×2); O to 1 Rh", 0.03], ["Rh to 3 Rh; N to 2 Rh; C to 1 Rh; N to 1 Rh; O to 2 Rh", 0.03], ["Rh to 3 Rh; N to 1 Rh (×2); O to 2 Rh", 0.08]], "structure_Å": "Rh1 0.00 0.00 2.10; C2 1.72 -1.85 3.47; H3 2.27 -1.74 4.42; H4 0.67 -2.07 3.70; H5 2.13 -2.70 2.90; N6 1.78 -0.61 2.69; C7 3.00 -0.23 2.19; C8 4.24 -0.68 2.94; H9 5.14 -0.25 2.46; H10 4.35 -1.77 2.94; H11 4.21 -0.34 3.99; N12 3.01 1.13 1.71; C13 3.05 2.14 2.79; H14 2.22 1.97 3.49; H15 2.95 3.15 2.36; H16 4.01 2.08 3.32; O17 -1.88 0.24 1.59; Rh(s) 0.25 -1.14 -0.05; Rh(s) -1.17 1.34 0.08; Rh(s) 1.58 1.31 0.20; Rh(s) 2.92 -1.08 0.11; Rh(s) 4.23 1.32 0.07; Rh(s) -2.48 -1.04 0.10"}, "run_times": ["a search for a fragment's poses with the learned potential PET-MAD (81 atoms): 656 s on 16 vCPUs (Intel Xeon).", "relaxations with a learned potential, and not DFT (81 atoms): 9 s on one shared H100.", "rev-vdW-DF2 relaxation of a slab, 6 runs (64 to 81 atoms): 27 to 490 s each on 16 vCPUs (AMD EPYC, Intel Xeon).", "rev-vdW-DF2 single point on a slab, with a search for lower electronic states, 4 runs (64 to 81 atoms): 18 to 1,064 s each on 16 vCPUs (AMD EPYC, Intel Xeon).", "r²SCAN+rVV10 single point on a slab, with a search for lower electronic states, 2 runs (64 to 81 atoms): 101 to 167 s each on 16 vCPUs (AMD EPYC).", "optB88-vdW single point on a slab, with a search for lower electronic states, 2 runs (64 to 81 atoms): 40 to 66 s each on 16 vCPUs (AMD EPYC, Intel Xeon).", "RPBE single point on a slab, with a search for lower electronic states, 2 runs (64 to 81 atoms): 29 to 49 s each on 16 vCPUs (AMD EPYC).", "rev-vdW-DF2 force constants of an adsorbate by finite differences in the DFT code, 3 runs (81 atoms): 647 to 1,504 s each on 16 vCPUs (AMD EPYC, Intel Xeon)."]}